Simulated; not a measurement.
{"formula": "Rb3Tm2BiS6", "space_group": "C2/m", "property": "electric field gradients and quadrupole couplings", "method": {"name": "r²SCAN+rVV10", "program": "our DFT code", "known_error": "In our tests on 74 crystals, 83 quadrupole couplings of various elements lay typically 10% from the measured ones, and within 25% four times in five, though small ones can be far off."}, "notes": ["The gradients are for atoms at rest. Vzz is the tensor's principal value of largest size. A coupling is the size of eQVzz/h, for the isotope's tabulated quadrupole moment Q (Stone, IAEA, INDC(NDS)-0833, 2021, and for Bi arXiv:2503.19488). A site's number counts its element's sites in the structure's order. The gradients are calculated with harder PAW data than usual, which can change the gradients at elements other than Bi by about a tenth.", "Spin–orbit coupling is left out, which can move the gradients at and beside Bi. In our tests it moved some heavy elements' by next to nothing, and Bi's in Bi₂Se₃ by over half.", "Any hyperfine field from the 4f moments of Tm is left out.", "The remaining notes are on the crystal's structure and ground state.", "Tm is calculated as trivalent, with its 4f electrons held in the core, so their moment and levels are left out. Its PAW file is pslibrary's, regenerated with an added f projector that was set by agreement with VASP.", "Tm's empty 4f level may really lie below the conduction band, and narrow the gap.", "Without spin–orbit coupling, the gap in r²SCAN+rVV10 of a compound of Pb, Bi or Po can be far wider than the real one, as it is in PbTe and Bi₂Te₃."], "values": {"sites": {"Rb1": {"Vzz_1e21_V_per_m2": -6.86, "asymmetry": 0.11, "isotope": "87Rb", "quadrupole_coupling_size_MHz": 22.1, "highest_NQR_line_MHz": 11.1}, "Rb2": {"Vzz_1e21_V_per_m2": -6.8, "asymmetry": 0.05, "isotope": "87Rb", "quadrupole_coupling_size_MHz": 21.9, "highest_NQR_line_MHz": 11.0}, "Tm": {"Vzz_1e21_V_per_m2": null}, "Bi": {"Vzz_1e21_V_per_m2": -5.42, "asymmetry": 0.05, "Vzz_axis": "at 57° to its shortest bond (to S)", "isotope": "209Bi", "quadrupole_coupling_size_MHz": 55.3, "highest_NQR_line_MHz": 9.22}, "S1": {"Vzz_1e21_V_per_m2": 5.34, "asymmetry": 0.08, "isotope": "33S", "quadrupole_coupling_size_MHz": 8.96, "highest_NQR_line_MHz": 4.48}, "S2": {"Vzz_1e21_V_per_m2": 5.35, "asymmetry": 0.06, "isotope": "33S", "quadrupole_coupling_size_MHz": 8.97, "highest_NQR_line_MHz": 4.49}}}, "structure": {"cell": {"a": 6.995, "b": 12.112, "c": 7.943, "beta": 107.07}, "sites": [["Rb", "2a", 0, 0, 0], ["Rb", "4g", 0, 0.337, 0], ["Tm", "4h", 0, 0.167, 0.5], ["Bi", "2d", 0, 0.5, 0.5], ["S", "4i", 0.2192, 0, 0.6934], ["S", "8j", 0.2376, 0.3274, 0.6948]], "relaxed_in": "r²SCAN+rVV10", "starting_structure": "a calculated one from the Alexandria database"}, "ground_state": {"method": "r²SCAN+rVV10", "program": "our DFT code", "energy_above_hull_meV_per_atom": 0, "magnetic_order_without_4f_moments": "none"}, "notes_on_the_results": {"notes": ["In 10²¹ V/m², Vzz comes out as +4.28 (asymmetry 0.04) at Tm. That isn't given as a value, since the 4f electrons are frozen as a round shell, which leaves out their own gradient.", "By Löwdin's projections, Bi's p orbital along the axis of Vzz holds 0.74 electrons, and the two across it 0.69 each on average. These counts move charge from anions to cations, so they compare only between sites with like neighbours, and to about 0.03 electron. In our tests an imbalance of under 0.2 electron followed the gradient poorly."]}, "run_times": {"this_property": ["Our DFT code, r²SCAN+rVV10 single point with electric field gradients (12 atoms, 135 k-points, 800 eV cutoff): 11 s on 16 vCPUs (AMD EPYC).", "Our DFT code, r²SCAN+rVV10 single point (12 atoms, 135 k-points): 15 s on 16 vCPUs (Intel Xeon).", "Together these used 6.9 vCPU-minutes."]}}